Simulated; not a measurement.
{"material": "monolayer phosphorene on Pd(110)", "family": "contacts to monolayer semiconductors", "design": {"channel": "phosphorene", "contact": "Pd", "face": "(110)"}, "system": "monolayer phosphorene on Pd(110)", "channel": "phosphorene", "contact": "Pd", "contact_structure": "fcc", "contact_face": "(110)", "method": "One unstrained sheet on a slab of the contact, relaxed in r²SCAN+rVV10 by our DFT code, with 0.1 eV of Gaussian smearing, from a structure that the learned potential PET-MAD had chosen and relaxed. The free sheet's HSE06 band edges, with spin–orbit shifts from r²SCAN in VASP, are placed by the electrostatic potential at the sheet's innermost atoms. The values are the cells' weighted mean.", "check_against_measurements": {"summary": "Against published spectra of 18 monolayers on clean conductors (such as those of Bruix et al.), hole barriers were 0.20 eV off (root mean square, and 0.64 at worst), and the change from one channel to another 0.13 eV off, while three monolayer transistors' electron barriers (Xing et al. and Liu et al.) were 0.16 to 0.63 eV under the calculated ones. The change from one contact to another is much less sure: in those spectra it was 0.23 eV off, no better than predicting no change (0.20), and in devices, mostly of thicker flakes that were calculated as one sheet, it was 0.34 eV off against 0.42, a gain that rests on one laboratory's series, with only 5 of 14 large calculated changes measured at half their size or more. One more measured contact gave no result, as its relaxation didn't settle. A later comparison, with one spectrum each of MoSSe, WSSe, PtTe₂, phosphorene, arsenene and PbI₂ (such as that of Sakano et al.), was worse: their hole barriers were 0.38 eV off (0.73 for phosphorene), and a change of channel 0.41 eV, against 0.73 for predicting none. Beyond those, only the dichalcogenides of Mo and W, PtSe₂, InSe and GaSe were compared. The other properties, the metallic compounds and most of the other contacts weren't.", "properties": {"electron barrier": {"bar": "missed, with an error of 0.23 eV in a change of contact in spectra, against 0.20 for predicting no change, though it met the bar in devices and, over all the spectra, for a change of channel", "least_change_taken_as_resolved": "0.45 eV"}, "hole barrier": {"bar": "missed, with an error of 0.23 eV in a change of contact in spectra, against 0.20 for predicting no change, though it met the bar in devices and, over all the spectra, for a change of channel", "least_change_taken_as_resolved": "0.45 eV"}}, "failed": {"a barrier's change between two contacts, against spectra": "an error in a change of 0.23 eV, against a bar of 0.40 and 0.20 for predicting no change, though it beat that against devices"}}, "limits": "This is an ideal, clean and static contact to an undoped sheet, unlike a metal that is evaporated straight onto one. The free sheet's edges are moved rigidly, which leaves out the contact's screening of the gap and the mixing of their states. Barriers read from transistors can be far lower. Only pure Fe, Co and Ni have spin, and no charge density wave is looked for, though a contact's free top layer can relax into one. The sheet can shift one thin slab's work function by up to about 0.3 eV.", "caution": "Some of these results are doubtful; see the notes after them.", "definitions": "The electron barrier is the sheet's conduction edge less the Fermi level, and the hole barrier the Fermi level less its valence edge. The spacing is between the two facing planes of atoms. The work of separation parts the two without letting either relax.", "free_sheet": {"structure": "black phosphorus", "lattice_A": [3.287, 4.587], "ionisation_energy_eV": 5.432, "electron_affinity_eV": 3.915}, "values": {"electron_barrier_eV": 0.594, "hole_barrier_eV": 0.923, "work_function_of_slab_underside_eV": 4.837, "vacuum_level_change_on_adding_sheet_eV": -0.169, "rigid_work_of_separation_J_per_m2": 2.747, "spacing_between_outer_planes_A": 1.802}, "cells": [{"contact_thickness": "6 planes", "contact_strains": [0.0192, 0.0057], "area_A2": 120.59, "weight": 0.5, "values": {"electron_barrier_eV": 0.582, "hole_barrier_eV": 0.935, "work_function_of_slab_underside_eV": 4.815, "vacuum_level_change_on_adding_sheet_eV": -0.172, "rigid_work_of_separation_J_per_m2": 2.756, "spacing_between_outer_planes_A": 1.804}, "largest_force_eV_per_A": 0.022, "structure_from_learned_potential": {"cell_A": [[0.0, 9.173, 0.0], [-13.147, 0.0, 0.0], [0.0, 0.0, 24.942]], "symbols": ["P", "P", "P", "P", "P", "P", "P", "P", "P", "P", "P", "P", "P", "P", "P", "P", "P", "P", "P", "P", "P", "P", "P", "P", "P", "P", "P", "P", "P", "P", "P", "P", "Pd", "Pd", "Pd", "Pd", "Pd", "Pd", "Pd", "Pd", "Pd", "Pd", "Pd", "Pd", "Pd", "Pd", "Pd", "Pd", "Pd", "Pd", "Pd", "Pd", "Pd", "Pd", "Pd", "Pd", "Pd", "Pd", "Pd", "Pd", "Pd", "Pd", "Pd", "Pd", "Pd", "Pd", "Pd", "Pd", "Pd", "Pd", "Pd", "Pd", "Pd", "Pd", "Pd", "Pd", "Pd", "Pd", "Pd", "Pd", "Pd", "Pd", "Pd", "Pd", "Pd", "Pd", "Pd", "Pd", "Pd", "Pd", "Pd", "Pd", "Pd", "Pd", "Pd", "Pd", "Pd", "Pd"], "positions_A": [[-13.198, 6.588, 17.791], [-11.52, 8.013, 17.604], [-11.495, 8.767, 15.424], [-13.139, 10.354, 15.744], [-13.18, 11.169, 17.905], [-11.587, 12.647, 17.777], [-11.652, 13.462, 15.61], [-13.333, 14.881, 15.738], [-9.932, 6.531, 17.781], [-8.336, 8.006, 17.902], [-8.382, 8.819, 15.745], [-10.031, 10.409, 15.42], [-10.0, 11.163, 17.602], [-8.322, 12.589, 17.786], [-8.189, 13.466, 15.735], [-9.868, 14.888, 15.609], [-6.625, 6.624, 17.942], [-4.994, 8.089, 17.805], [-5.071, 8.936, 15.711], [-6.752, 10.366, 15.57], [-6.665, 11.141, 17.704], [-4.995, 12.553, 17.622], [-5.09, 13.458, 15.449], [-6.631, 14.987, 15.866], [-3.38, 6.621, 17.617], [-1.71, 8.033, 17.701], [-1.626, 8.809, 15.572], [-3.31, 10.24, 15.715], [-3.378, 11.087, 17.811], [-1.745, 12.549, 17.939], [-1.742, 13.358, 15.864], [-3.284, 14.889, 15.431], [-8.426, 0.947, 13.706], [-11.94, 2.52, 14.172], [0.057, -0.104, 13.704], [-3.604, 1.712, 13.637], [-6.869, 3.152, 14.194], [-10.76, 5.006, 13.606], [-2.358, 4.103, 13.68], [-6.008, 5.907, 13.683], [-9.563, 7.479, 14.168], [-1.49, 6.853, 14.189], [-4.766, 8.296, 13.634], [-7.252, 7.945, 12.408], [-10.755, 0.418, 12.432], [-11.944, 7.075, 12.373], [-2.363, 8.755, 12.388], [-6.006, 1.251, 12.386], [-9.572, 2.934, 12.373], [-1.118, 2.063, 12.408], [-4.815, 3.774, 12.388], [-8.346, 5.403, 12.418], [-0.021, 4.602, 12.417], [-3.554, 6.232, 12.39], [-5.976, 5.837, 11.027], [-9.561, 7.505, 11.027], [-10.756, 5.004, 11.027], [-1.195, 6.671, 11.027], [-4.781, 8.339, 11.027], [-8.366, 0.834, 11.027], [0.0, 0.0, 11.027], [-3.585, 1.668, 11.027], [-7.171, 3.336, 11.027], [-11.951, 2.502, 11.027], [-2.39, 4.17, 11.027], [-4.781, 3.753, 9.662], [-8.366, 5.42, 9.662], [-9.561, 2.919, 9.662], [0.0, 4.586, 9.662], [-3.585, 6.254, 9.662], [-7.171, 7.922, 9.662], [-11.951, 7.088, 9.662], [-2.39, 8.756, 9.662], [-5.976, 1.251, 9.662], [-10.756, 0.417, 9.662], [-1.195, 2.085, 9.662], [-3.585, 1.668, 8.236], [-7.171, 3.336, 8.236], [-8.366, 0.834, 8.236], [-11.951, 2.502, 8.236], [-2.39, 4.17, 8.236], [-5.976, 5.837, 8.236], [-10.756, 5.004, 8.236], [-1.195, 6.671, 8.236], [-4.781, 8.339, 8.236], [-9.561, 7.505, 8.236], [0.0, 0.0, 8.236], [-2.39, 8.756, 7.0], [-5.976, 1.251, 7.0], [-7.171, 7.922, 7.0], [-10.756, 0.417, 7.0], [-1.195, 2.085, 7.0], [-4.781, 3.753, 7.0], [-9.561, 2.919, 7.0], [-13.147, 4.586, 7.0], [-3.585, 6.254, 7.0], [-8.366, 5.42, 7.0], [-11.951, 7.088, 7.0]]}, "structure_after_dft": {"cell_A": [[0.0, 9.173, 0.0], [-13.147, 0.0, 0.0], [0.0, 0.0, 24.942]], "symbols": ["P", "P", "P", "P", "P", "P", "P", "P", "P", "P", "P", "P", "P", "P", "P", "P", "P", "P", "P", "P", "P", "P", "P", "P", "P", "P", "P", "P", "P", "P", "P", "P", "Pd", "Pd", "Pd", "Pd", "Pd", "Pd", "Pd", "Pd", "Pd", "Pd", "Pd", "Pd", "Pd", "Pd", "Pd", "Pd", "Pd", "Pd", "Pd", "Pd", "Pd", "Pd", "Pd", "Pd", "Pd", "Pd", "Pd", "Pd", "Pd", "Pd", "Pd", "Pd", "Pd", "Pd", "Pd", "Pd", "Pd", "Pd", "Pd", "Pd", "Pd", "Pd", "Pd", "Pd", "Pd", "Pd", "Pd", "Pd", "Pd", "Pd", "Pd", "Pd", "Pd", "Pd", "Pd", "Pd", "Pd", "Pd", "Pd", "Pd", "Pd", "Pd", "Pd", "Pd", "Pd", "Pd"], "positions_A": [[-13.224, 6.551, 17.779], [-11.561, 7.999, 17.68], [-11.524, 8.8, 15.516], [-13.141, 10.359, 15.718], [-13.174, 11.128, 17.896], [-11.589, 12.625, 17.809], [-11.618, 13.459, 15.63], [-13.317, 14.857, 15.699], [-9.934, 6.551, 17.81], [-8.349, 8.048, 17.898], [-8.383, 8.817, 15.721], [-10.0, 10.376, 15.514], [-9.961, 11.177, 17.678], [-8.298, 12.624, 17.777], [-8.203, 13.493, 15.698], [-9.902, 14.892, 15.63], [-6.648, 6.635, 17.914], [-4.999, 8.076, 17.794], [-5.062, 8.942, 15.706], [-6.755, 10.363, 15.556], [-6.665, 11.16, 17.697], [-4.999, 12.577, 17.638], [-5.101, 13.489, 15.463], [-6.652, 15.005, 15.833], [-3.378, 6.597, 17.636], [-1.712, 8.014, 17.699], [-1.621, 8.811, 15.559], [-3.313, 10.234, 15.707], [-3.377, 11.1, 17.795], [-1.728, 12.54, 17.914], [-1.722, 13.345, 15.833], [-3.274, 14.858, 15.46], [-8.443, 0.916, 13.702], [-11.933, 2.536, 14.149], [0.077, -0.082, 13.7], [-3.582, 1.696, 13.63], [-6.911, 3.153, 14.143], [-10.758, 5.003, 13.604], [-2.39, 4.11, 13.674], [-5.977, 5.897, 13.674], [-9.577, 7.466, 14.148], [-1.456, 6.855, 14.144], [-4.786, 8.31, 13.629], [-7.261, 7.923, 12.391], [-10.756, 0.417, 12.397], [-11.934, 7.088, 12.372], [-2.357, 8.762, 12.368], [-6.01, 1.244, 12.368], [-9.578, 2.918, 12.373], [-1.106, 2.084, 12.391], [-4.815, 3.766, 12.372], [-8.345, 5.378, 12.425], [-0.022, 4.628, 12.425], [-3.552, 6.24, 12.372], [-5.976, 5.837, 11.014], [-9.561, 7.505, 11.014], [-10.756, 5.004, 11.014], [-1.195, 6.671, 11.014], [-4.781, 8.339, 11.014], [-8.366, 0.834, 11.014], [0.0, 0.0, 11.014], [-3.585, 1.668, 11.014], [-7.171, 3.336, 11.014], [-11.951, 2.502, 11.014], [-2.39, 4.17, 11.014], [-4.781, 3.753, 9.668], [-8.366, 5.42, 9.668], [-9.561, 2.919, 9.668], [0.0, 4.586, 9.668], [-3.585, 6.254, 9.668], [-7.171, 7.922, 9.668], [-11.951, 7.088, 9.668], [-2.39, 8.756, 9.668], [-5.976, 1.251, 9.668], [-10.756, 0.417, 9.668], [-1.195, 2.085, 9.668], [-3.585, 1.668, 8.24], [-7.171, 3.336, 8.24], [-8.366, 0.834, 8.24], [-11.951, 2.502, 8.24], [-2.39, 4.17, 8.24], [-5.976, 5.837, 8.24], [-10.756, 5.004, 8.24], [-1.195, 6.671, 8.24], [-4.781, 8.339, 8.24], [-9.561, 7.505, 8.24], [0.0, 0.0, 8.24], [-2.39, 8.756, 7.026], [-5.976, 1.251, 7.026], [-7.171, 7.922, 7.026], [-10.756, 0.417, 7.026], [-1.195, 2.085, 7.026], [-4.781, 3.753, 7.026], [-9.561, 2.919, 7.026], [-13.147, 4.586, 7.026], [-3.585, 6.254, 7.026], [-8.366, 5.42, 7.026], [-11.951, 7.088, 7.026]]}}, {"contact_thickness": "7 planes", "contact_strains": [0.0192, 0.0057], "area_A2": 120.59, "weight": 0.5, "values": {"electron_barrier_eV": 0.607, "hole_barrier_eV": 0.911, "work_function_of_slab_underside_eV": 4.86, "vacuum_level_change_on_adding_sheet_eV": -0.166, "rigid_work_of_separation_J_per_m2": 2.738, "spacing_between_outer_planes_A": 1.8}, "largest_force_eV_per_A": 0.018, "structure_from_learned_potential": {"cell_A": [[0.0, 9.173, 0.0], [-13.147, 0.0, 0.0], [0.0, 0.0, 26.321]], "symbols": ["P", "P", "P", "P", "P", "P", "P", "P", "P", "P", "P", "P", "P", "P", "P", "P", "P", "P", "P", "P", "P", "P", "P", "P", "P", "P", "P", "P", "P", "P", "P", "P", "Pd", "Pd", "Pd", "Pd", "Pd", "Pd", "Pd", "Pd", "Pd", "Pd", "Pd", "Pd", "Pd", "Pd", "Pd", "Pd", "Pd", "Pd", "Pd", "Pd", "Pd", "Pd", "Pd", "Pd", "Pd", "Pd", "Pd", "Pd", "Pd", "Pd", "Pd", "Pd", "Pd", "Pd", "Pd", "Pd", "Pd", "Pd", "Pd", "Pd", "Pd", "Pd", "Pd", "Pd", "Pd", "Pd", "Pd", "Pd", "Pd", "Pd", "Pd", "Pd", "Pd", "Pd", "Pd", "Pd", "Pd", "Pd", "Pd", "Pd", "Pd", "Pd", "Pd", "Pd", "Pd", "Pd", "Pd", "Pd", "Pd", "Pd", "Pd", "Pd", "Pd", "Pd", "Pd", "Pd", "Pd"], "positions_A": [[-18.905, 6.082, 19.183], [-17.276, 7.547, 19.313], [-17.27, 8.35, 17.235], [-18.811, 9.883, 16.783], [-18.906, 10.787, 18.974], [-17.24, 12.201, 19.058], [-17.151, 12.978, 16.93], [-18.837, 14.407, 17.085], [-15.563, 6.168, 19.282], [-13.971, 7.647, 19.153], [-14.03, 8.458, 16.985], [-15.714, 9.87, 17.109], [-15.579, 10.759, 19.158], [-13.902, 12.184, 18.973], [-13.87, 12.937, 16.792], [-15.518, 14.526, 17.122], [-12.383, 6.162, 18.977], [-10.704, 7.586, 19.168], [-10.57, 8.464, 17.118], [-12.249, 9.883, 16.988], [-12.312, 10.703, 19.158], [-10.717, 12.18, 19.28], [-10.763, 12.996, 17.124], [-12.413, 14.585, 16.792], [-9.043, 6.141, 19.086], [-7.372, 7.551, 18.993], [-7.475, 8.458, 16.818], [-9.015, 9.988, 17.246], [-9.006, 10.797, 19.321], [-7.372, 12.256, 19.177], [-7.454, 13.106, 17.086], [-9.134, 14.538, 16.953], [-8.391, 0.904, 15.06], [-11.952, 2.479, 15.549], [0.002, 0.009, 14.978], [-3.846, 1.831, 15.543], [-7.153, 3.291, 15.006], [-10.811, 5.116, 15.08], [-2.335, 4.072, 15.079], [-6.0, 5.884, 15.01], [-9.255, 7.318, 15.576], [-1.17, 6.69, 15.546], [-4.753, 8.266, 15.052], [-7.208, 7.945, 13.768], [-10.732, 0.399, 13.804], [-11.962, 7.106, 13.759], [-2.41, 8.774, 13.805], [-5.939, 1.227, 13.775], [-9.644, 2.941, 13.793], [-1.19, 2.073, 13.759], [-4.751, 3.751, 13.772], [-8.398, 5.42, 13.766], [0.003, 4.586, 13.816], [-3.506, 6.232, 13.791], [-5.976, 5.837, 12.39], [-9.561, 7.505, 12.39], [-10.756, 5.004, 12.39], [-1.195, 6.671, 12.39], [-4.781, 8.339, 12.39], [-8.366, 0.834, 12.39], [0.0, 0.0, 12.39], [-3.585, 1.668, 12.39], [-7.171, 3.336, 12.39], [-11.951, 2.502, 12.39], [-2.39, 4.17, 12.39], [-4.781, 3.753, 11.036], [-8.366, 5.42, 11.036], [-9.561, 2.919, 11.036], [0.0, 4.586, 11.036], [-3.585, 6.254, 11.036], [-7.171, 7.922, 11.036], [-11.951, 7.088, 11.036], [-2.39, 8.756, 11.036], [-5.976, 1.251, 11.036], [-10.756, 0.417, 11.036], [-1.195, 2.085, 11.036], [-3.585, 1.668, 9.664], [-7.171, 3.336, 9.664], [-8.366, 0.834, 9.664], [-11.951, 2.502, 9.664], [-2.39, 4.17, 9.664], [-5.976, 5.837, 9.664], [-10.756, 5.004, 9.664], [-1.195, 6.671, 9.664], [-4.781, 8.339, 9.664], [-9.561, 7.505, 9.664], [0.0, 0.0, 9.664], [-2.39, 8.756, 8.248], [-5.976, 1.251, 8.248], [-7.171, 7.922, 8.248], [-10.756, 0.417, 8.248], [-1.195, 2.085, 8.248], [-4.781, 3.753, 8.248], [-9.561, 2.919, 8.248], [-13.147, 4.586, 8.248], [-3.585, 6.254, 8.248], [-8.366, 5.42, 8.248], [-11.951, 7.088, 8.248], [-1.195, 6.671, 7.0], [-4.781, 8.339, 7.0], [-5.976, 5.837, 7.0], [-9.561, 7.505, 7.0], [0.0, 0.0, 7.0], [-3.585, 1.668, 7.0], [-8.366, 0.834, 7.0], [-11.951, 2.502, 7.0], [-2.39, 4.17, 7.0], [-7.171, 3.336, 7.0], [-10.756, 5.004, 7.0]]}, "structure_after_dft": {"cell_A": [[0.0, 9.173, 0.0], [-13.147, 0.0, 0.0], [0.0, 0.0, 26.321]], "symbols": ["P", "P", "P", "P", "P", "P", "P", "P", "P", "P", "P", "P", "P", "P", "P", "P", "P", "P", "P", "P", "P", "P", "P", "P", "P", "P", "P", "P", "P", "P", "P", "P", "Pd", "Pd", "Pd", "Pd", "Pd", "Pd", "Pd", "Pd", "Pd", "Pd", "Pd", "Pd", "Pd", "Pd", "Pd", "Pd", "Pd", "Pd", "Pd", "Pd", "Pd", "Pd", "Pd", "Pd", "Pd", "Pd", "Pd", "Pd", "Pd", "Pd", "Pd", "Pd", "Pd", "Pd", "Pd", "Pd", "Pd", "Pd", "Pd", "Pd", "Pd", "Pd", "Pd", "Pd", "Pd", "Pd", "Pd", "Pd", "Pd", "Pd", "Pd", "Pd", "Pd", "Pd", "Pd", "Pd", "Pd", "Pd", "Pd", "Pd", "Pd", "Pd", "Pd", "Pd", "Pd", "Pd", "Pd", "Pd", "Pd", "Pd", "Pd", "Pd", "Pd", "Pd", "Pd", "Pd", "Pd"], "positions_A": [[-18.912, 6.097, 19.194], [-17.256, 7.53, 19.303], [-17.253, 8.318, 17.208], [-18.8, 9.846, 16.85], [-18.908, 10.765, 19.043], [-17.244, 12.183, 19.104], [-17.162, 12.986, 16.961], [-18.849, 14.415, 17.09], [-15.554, 6.122, 19.276], [-13.975, 7.628, 19.185], [-14.009, 8.462, 16.998], [-15.718, 9.853, 17.076], [-15.609, 10.72, 19.16], [-13.942, 12.162, 19.048], [-13.9, 12.961, 16.872], [-15.527, 14.523, 17.092], [-12.35, 6.183, 19.047], [-10.683, 7.625, 19.161], [-10.572, 8.49, 17.075], [-12.281, 9.884, 16.999], [-12.317, 10.717, 19.185], [-10.738, 12.223, 19.276], [-10.765, 12.996, 17.093], [-12.392, 14.559, 16.871], [-9.048, 6.16, 19.108], [-7.383, 7.578, 19.049], [-7.493, 8.496, 16.857], [-9.038, 10.025, 17.208], [-9.036, 10.815, 19.302], [-7.378, 12.246, 19.193], [-7.442, 13.102, 17.09], [-9.129, 14.53, 16.966], [-8.362, 0.88, 15.045], [-11.984, 2.473, 15.535], [0.0, 0.001, 14.972], [-3.89, 1.884, 15.564], [-7.181, 3.309, 15.002], [-10.832, 5.086, 15.072], [-2.313, 4.09, 15.071], [-5.968, 5.865, 15.003], [-9.244, 7.283, 15.571], [-1.157, 6.699, 15.535], [-4.784, 8.294, 15.044], [-7.206, 7.935, 13.734], [-10.735, 0.371, 13.794], [-11.969, 7.089, 13.739], [-2.41, 8.802, 13.795], [-5.94, 1.239, 13.736], [-9.655, 2.915, 13.762], [-1.177, 2.085, 13.739], [-4.746, 3.76, 13.732], [-8.401, 5.413, 13.73], [0.001, 4.587, 13.763], [-3.492, 6.258, 13.761], [-5.976, 5.837, 12.38], [-9.561, 7.505, 12.38], [-10.756, 5.004, 12.38], [-1.195, 6.671, 12.38], [-4.781, 8.339, 12.38], [-8.366, 0.834, 12.38], [0.0, 0.0, 12.38], [-3.585, 1.668, 12.38], [-7.171, 3.336, 12.38], [-11.951, 2.502, 12.38], [-2.39, 4.17, 12.38], [-4.781, 3.753, 11.018], [-8.366, 5.42, 11.018], [-9.561, 2.919, 11.018], [0.0, 4.586, 11.018], [-3.585, 6.254, 11.018], [-7.171, 7.922, 11.018], [-11.951, 7.088, 11.018], [-2.39, 8.756, 11.018], [-5.976, 1.251, 11.018], [-10.756, 0.417, 11.018], [-1.195, 2.085, 11.018], [-3.585, 1.668, 9.669], [-7.171, 3.336, 9.669], [-8.366, 0.834, 9.669], [-11.951, 2.502, 9.669], [-2.39, 4.17, 9.669], [-5.976, 5.837, 9.669], [-10.756, 5.004, 9.669], [-1.195, 6.671, 9.669], [-4.781, 8.339, 9.669], [-9.561, 7.505, 9.669], [0.0, 0.0, 9.669], [-2.39, 8.756, 8.246], [-5.976, 1.251, 8.246], [-7.171, 7.922, 8.246], [-10.756, 0.417, 8.246], [-1.195, 2.085, 8.246], [-4.781, 3.753, 8.246], [-9.561, 2.919, 8.246], [-13.147, 4.586, 8.246], [-3.585, 6.254, 8.246], [-8.366, 5.42, 8.246], [-11.951, 7.088, 8.246], [-1.195, 6.671, 7.027], [-4.781, 8.339, 7.027], [-5.976, 5.837, 7.027], [-9.561, 7.505, 7.027], [0.0, 0.0, 7.027], [-3.585, 1.668, 7.027], [-8.366, 0.834, 7.027], [-11.951, 2.502, 7.027], [-2.39, 4.17, 7.027], [-7.171, 3.336, 7.027], [-10.756, 5.004, 7.027]]}}], "notes_on_the_results": {"notes": ["in the first cell, the contact's top atoms have rearranged, by up to 0.44 Å over the learned potential's relaxation and DFT's, while the slab's underside was held flat, so the barriers and the step in the vacuum level include any change that this makes in the contact", "in the second cell, the contact's top atoms have rearranged, by up to 0.52 Å over the learned potential's relaxation and DFT's, while the slab's underside was held flat, so the barriers and the step in the vacuum level include any change that this makes in the contact", "the sheet is bound by over 2 J/m², so mixed states probably fill its gap, and the barriers only say where the free sheet's edges would lie"]}, "run_times": ["starting structure from the learned potential PET-MAD, 2 runs (98 to 109 atoms): 109 to 119 s each on 16 vCPUs (AMD EPYC).", "r²SCAN+rVV10 relaxation in our DFT code, 2 runs (98 to 109 atoms): 255 to 545 s each on 60 vCPUs (AMD EPYC).", "r²SCAN+rVV10 single point in our DFT code, 2 runs (98 to 109 atoms): 148 to 317 s each on 60 vCPUs (AMD EPYC, Intel Xeon).", "r²SCAN+rVV10 single points on the whole and its two parts in our DFT code, 2 runs (98 to 109 atoms): 410 to 831 s each on 60 vCPUs (Intel Xeon)."]}